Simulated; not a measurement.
{"formula": "C3H9SBr", "space_group": "P2_1/m", "property": "effective masses", "method": {"name": "r²SCAN+rVV10 without spin–orbit coupling or phonons, as the bare bands' conductivity masses, averaged over each edge's carriers at 300 K", "program": "The DFT code and BoltzTraP2 26.3.1"}, "notes": ["A carrier's mass is the harmonic mean over directions.", "The distance to the next band is the least at one k-point, among the states within 0.1 eV of the edge.", "Coordinates of k are in the reciprocal axes of the conventional cell.", "The remaining notes are on the crystal's structure and ground state.", "In a crystal of molecules, the gap in r²SCAN+rVV10 was typically 35 to 45% narrower than by G₀W₀ in our tests."], "caution": "Some of these results are doubtful; see the notes after them.", "values": {"electron_mass_mₑ": 1.1, "electron_masses_by_direction_mₑ": {"at 2° from [101]": 0.64, "along b": 0.91, "at 10° from [10−1]": 6.4}, "electron_density_of_states_mass_mₑ": 1.7, "effective_density_of_conduction_states_at_300_K_per_cm3": 5.4e+19, "conduction_bottom_at": "zone-boundary point k = (0, 0, 0.5)", "distance_to_the_next_conduction_band_eV": 0.18, "hole_mass_mₑ": 6.8, "hole_masses_by_direction_mₑ": {"at 9° from [10−1]": 6.2, "along b": 6.2, "at 3° from [101]": 8.5}, "hole_density_of_states_mass_mₑ": 8.3, "effective_density_of_valence_states_at_300_K_per_cm3": 6e+20, "valence_top_at": "near k = (0.5, 0.35, 0)", "distance_to_the_next_valence_band_eV": 0.0}, "structure": {"cell": {"a": 5.593, "b": 7.552, "c": 6.85, "beta": 87.28}, "sites": [["C", "2e", 0.2048, 0.25, 0.3694], ["C", "4f", 0.1758, 0.5668, 0.7763], ["H", "2e", 0.0921, 0.25, 0.5037], ["H", "4f", 0.0643, 0.0519, 0.7823], ["H", "4f", 0.3143, 0.1307, 0.3574], ["H", "4f", 0.2572, 0.5874, 0.6301], ["H", "4f", 0.3088, 0.5624, 0.8873], ["S", "2e", 1.0171, 0.25, 0.1648], ["Br", "2e", 0.6499, 0.25, 0.7435]], "relaxed_in": "r²SCAN+rVV10", "starting_structure": "a measured one from the Crystallography Open Database"}, "ground_state": {"method": "r²SCAN+rVV10", "program": "dft", "energy_above_hull_meV_per_atom": 6, "magnetic_order": "none"}, "notes_on_the_results": {"notes": ["The remaining notes are on the crystal's structure and ground state.", "Its volume ends 7% smaller than in the measured structure from which it began. The calculation leaves out thermal and zero-point expansion."], "on_the_method": {"known_error": "We have no test on crystals of molecules or on bands as narrow as its holes', whose masses depend strongly on the functional, and whose real carriers often hop as small polarons."}}, "run_times": {"this_property": ["r²SCAN+rVV10 single point with band energies, 6 runs (28 atoms, 36 k-points): from 4 s (bands at 10 k-points) to 13 s (bands at 320 k-points) on 16 vCPUs (AMD EPYC), summing to 51 s.", "r²SCAN+rVV10 single point with band energies (28 atoms, 36 k-points, bands at 1 k-point): 7 s on 4 vCPUs (AMD EPYC).", "BoltzTraP2, band interpolation and Boltzmann transport (28 atoms, 8 bands, 588 irreducible k-points): 24 s on 4 vCPUs (AMD EPYC).", "Together these used 16 vCPU-minutes."]}}